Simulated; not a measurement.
{"formula": "As2P", "space_group": "C2/m", "property": "Seebeck coefficient against doping and temperature", "of": {"carriers": "holes"}, "method": {"name": "Boltzmann equation at a constant relaxation time, on HSE06's bands with spin–orbit coupling, as our own script fitted them to its levels and r²SCAN's", "program": "The DFT code and BoltzTraP2 26.3.1", "known_error": "In our only tests with gaps over 1 eV in r²SCAN, on three oxides and TiCoSb, whose gaps reach 2.2 eV, it fell short of all 14 measured coefficients, typically by a third."}, "notes": ["BoltzTraP2 interpolated the bands from 587 k-points that symmetry leaves distinct, and misses further points near the edges by about 1 meV.", "Each mass is that of one parabolic band with as many holes and the same conductivity or Seebeck coefficient.", "The values without an axis are for grains of all orientations side by side. In so low a symmetry the axes are the conductivity's principal ones, which are found anew at each doping and temperature.", "While one sign of carrier conducts, the coefficient depends on how the relaxation time changes with energy, and not on its length. The second set of values has scattering in proportion to the density of states, which in doped crystals missed measurements by more, nearly always falling short, and sometimes had the wrong sign.", "The highest power factor is sought among the dopings of 10¹⁷ to 10²¹ per cm³ that give the coefficient the carriers' own sign, and leave the Fermi level within 0.5 eV of the gap.", "Doping only moves the Fermi level in the static crystal's bands, which is crude at 10²¹ per cm³. Phonon drag and polarons are left out, and whether the crystal can be so doped or so heated isn't calculated.", "The remaining notes are on the crystal's structure and ground state.", "The gap in r²SCAN+rVV10 is typically 20 to 30% too narrow, by our tests."], "caution": "The crystal's structure or ground state is in some doubt; see the notes after the results.", "values": {"net_doping_per_cm3": [1e+18, 1e+19, 1e+20, 1e+21], "seebeck_coefficient_microvolt_per_K": {"300 K": [508, 312, 135, 42], "600 K": [607, 410, 221, 81], "900 K": [668, 470, 277, 114]}, "seebeck_coefficient_with_scattering_by_density_of_states_microvolt_per_K": {"300 K": [451, 257, 84, 16], "600 K": [540, 343, 155, 29], "900 K": [596, 399, 206, 52]}, "seebeck_coefficient_by_axis_microvolt_per_K": {"best conducting": {"300 K": [506, 310, 133, 36], "600 K": [601, 404, 214, 68], "900 K": [656, 459, 265, 96]}, "second": {"300 K": [508, 312, 138, 53], "600 K": [618, 421, 234, 102], "900 K": [690, 493, 301, 142]}, "third": {"300 K": [529, 332, 146, 52], "600 K": [624, 426, 236, 102], "900 K": [690, 493, 300, 139]}}, "conductivity_over_relaxation_time_1e18_per_ohm_m_s": {"300 K": [0.063, 0.63, 5.8, 38], "600 K": [0.052, 0.52, 4.9, 36], "900 K": [0.044, 0.44, 4.2, 33]}, "conductivity_over_relaxation_time_by_axis_1e18_per_ohm_m_s": {"best conducting": {"300 K": [0.13, 1.3, 12, 74], "600 K": [0.11, 1.1, 10, 68], "900 K": [0.087, 0.87, 8.3, 59]}, "second": {"300 K": [0.037, 0.36, 3.3, 26], "600 K": [0.031, 0.31, 3.0, 26], "900 K": [0.029, 0.28, 2.8, 25]}, "third": {"300 K": [0.018, 0.18, 1.8, 14], "600 K": [0.017, 0.17, 1.7, 14], "900 K": [0.016, 0.16, 1.5, 14]}}, "undoped_seebeck_coefficient_microvolt_per_K": {"900 K": -242}, "undoped_seebeck_coefficient_with_scattering_by_density_of_states_microvolt_per_K": {"900 K": -398}, "undoped_seebeck_coefficient_by_axis_microvolt_per_K": {"best conducting": {"900 K": 93}, "second": {"900 K": -541}, "third": {"900 K": -522}}, "undoped_conductivity_over_relaxation_time_1e18_per_ohm_m_s": {"900 K": 0.0013}, "undoped_conductivity_over_relaxation_time_by_axis_1e18_per_ohm_m_s": {"best conducting": {"900 K": 0.0018}, "second": {"900 K": 0.0014}, "third": {"900 K": 0.00073}}, "undoped_carriers_of_each_sign_per_cm3": {"900 K": 1.2e+16}, "fermi_level_below_the_valence_band_top_eV": {"300 K": [-0.09, -0.03, 0.06, 0.24], "600 K": [-0.24, -0.12, 0.01, 0.23], "900 K": [-0.42, -0.24, -0.05, 0.2]}, "conductivity_mass_in_electron_masses": {"300 K": [0.45, 0.45, 0.49, 0.74], "600 K": [0.54, 0.54, 0.57, 0.79], "900 K": [0.64, 0.65, 0.67, 0.86]}, "seebeck_mass_in_electron_masses": {"300 K": [1.1, 1.1, 1.1, 1.4], "600 K": [1.2, 1.2, 1.2, 1.4], "900 K": [1.3, 1.3, 1.3, 1.4]}, "highest_power_factor_over_relaxation_time_1e10_W_per_m_K2_s": {"300 K": 11, "600 K": 28, "900 K": 46}, "doping_at_that_power_factor_per_cm3": {"300 K": 9e+19, "600 K": 3e+20, "900 K": 5e+20}, "seebeck_coefficient_at_that_power_factor_microvolt_per_K": {"300 K": 145, "600 K": 139, "900 K": 154}, "gap_of_these_bands_eV": 1.47}, "structure": {"cell": {"a": 13.554, "b": 3.495, "c": 7.327, "beta": 117.38}, "sites": [["As", "4i", 0.0669, 0, 0.4279], ["As", "4i", 0.3224, 0, 0.0627], ["P", "4i", 0.3149, 0, 0.3777]], "relaxed_in": "r²SCAN+rVV10", "starting_structure": "a calculated one from the Alexandria database"}, "ground_state": {"method": "r²SCAN+rVV10", "program": "dft", "energy_above_hull_meV_per_atom": 68, "magnetic_order": "none"}, "notes_on_the_results": {"notes": ["The bands are r²SCAN's, corrected by a fit to HSE06's own levels at 58 k-points. Near the edges the fit misses a point that is left out of it by about 3 meV, on average.", "The bands have a gap of 1.47 eV, against a gap of 1.15 eV in r²SCAN with spin–orbit coupling.", "Within 0.3 eV of their top, the valence bands have maxima at a point near k = (0.23, 0, 0.39) (2 valleys), at Γ (one valley, 0.01 eV lower) and at the zone-boundary point k = (1, 0, 0) (one valley, 0.30 eV lower). Here k is in the reciprocal axes of the conventional cell. Valleys with a barrier of under 15 meV between them count as one.", "The undoped values hang on the gap, and the coefficient above all on the assumption that electrons and holes have the same relaxation time. At 900 K they hold only for a perfect crystal, since a real one's defects can outnumber so few carriers. At 300 and 600 K the gap is too wide for the sums to give them.", "The remaining notes are on the crystal's structure and ground state.", "Another structure of this formula, one from Alexandria in space group Cm, lies 26 meV per atom below the crystal."]}, "run_times": {"this_property": ["r²SCAN single point, 2 runs (6 atoms): 5 s (64 k-points) and 9 s (240 k-points) on 4 vCPUs (AMD EPYC).", "r²SCAN single point with band energies, 4 runs (6 atoms, 64 k-points): from 6 s (bands at 11 k-points) to 10 s (bands at 113 k-points) on 4 vCPUs (AMD EPYC), summing to 30 s.", "r²SCAN+SOC single point with band energies, 5 runs (6 atoms, 64 k-points): from 14 s (bands at 69 k-points) to 28 s (bands at 147 k-points) on 16 vCPUs (Intel Xeon), summing to 1.7 min.", "r²SCAN+SOC single point with band energies (6 atoms, 64 k-points, bands at 13 k-points): 25 s on 4 vCPUs (Intel Xeon).", "Gaussian-process model of a hybrid's correction to the bands, 3 runs: 1 to 2 s each on 4 vCPUs (AMD EPYC), summing to 5 s.", "HSE06+SOC single point with band energies, 2 runs (6 atoms, 36 k-points, light settings): 90 s (bands at 20 k-points) and 95 s (bands at 25 k-points) on 16 vCPUs (Intel Xeon).", "BoltzTraP2, band interpolation and Boltzmann transport (6 atoms, 7 bands, 587 irreducible k-points): 9 s on 4 vCPUs (AMD EPYC).", "BoltzTraP2, band interpolation and search for valleys (6 atoms, 7 bands, 587 irreducible k-points): 7 s on 4 vCPUs (AMD EPYC).", "Together these used 82 vCPU-minutes."]}}